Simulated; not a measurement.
{"formula": "Ba5Cr3O13", "space_group": "P2_1", "property": "band gap and magnetic moments under pressure", "method": {"name": "r²SCAN+U (U = 1 eV on Cr), from cells of slightly less and more volume with the shape and atoms relaxed, at 0 K", "program": "dft", "known_error": "In our tests of r²SCAN on nine mostly stiff crystals without moments, the gap's dE/d ln V was on average 1.0 eV from the measured one and its dE/dP 7 meV per GPa, though a soft crystal's error per GPa can be many times that, and those tests say nothing of a magnet's slopes."}, "notes": ["The remaining notes are on the crystal's structure and ground state.", "r²SCAN+U can choose the wrong magnetic order, or give one to a crystal that really has none."], "caution": "The crystal's structure or ground state is in some doubt; see the notes after the results.", "values": {"gap_slope_with_pressure_meV_per_GPa": null, "gap_slope_with_log_volume_eV": null, "least_direct_gap_slope_with_log_volume_eV": null, "log_moment_slope_with_log_volume": null, "hydrostatic_bulk_modulus_GPa": null}, "structure": {"cell": {"a": 10.383, "b": 7.91, "c": 10.373, "beta": 119.63}, "sites": [["Ba", "2a", 0.012, 0.0001, 0.2397], ["Ba", "2a", 0.2246, 0, 0.9778], ["Ba", "2a", 0.2308, 0.5027, 0.2138], ["Ba", "2a", 0.3265, 0.2509, 0.6705], ["Ba", "2a", 0.3273, 0.7537, 0.6729], ["Cr", "2a", 0.0395, 0.4993, 0.4076], ["Cr", "2a", 0.375, 0.4991, 0.9666], ["Cr", "2a", 0.4087, 0.0017, 0.3727], ["O", "2a", 0.0054, 0.9755, 0.003], ["O", "2a", 0.0926, 0.6727, 0.3497], ["O", "2a", 0.1037, 0.3252, 0.3631], ["O", "2a", 0.1297, 0.5011, 0.5959], ["O", "2a", 0.1492, 0.0006, 0.6703], ["O", "2a", 0.2637, 0.6724, 0.9139], ["O", "2a", 0.2662, 0.325, 0.9065], ["O", "2a", 0.3362, 0.9996, 0.483], ["O", "2a", 0.3519, 0.1689, 0.2649], ["O", "2a", 0.359, 0.8321, 0.2682], ["O", "2a", 0.4093, 0.5059, 0.5309], ["O", "2a", 0.4669, 0.5004, 0.8689], ["O", "2a", 0.4851, 0.5016, 0.1545]], "relaxed_in": "r²SCAN+U (U = 1 eV on Cr)", "starting_structure": "a calculated one from the Alexandria database"}, "ground_state": {"method": "r²SCAN+U", "program": "dft", "energy_above_hull_meV_per_atom": 5, "band_gap_eV": 0.22, "magnetic_order": "ferromagnetic", "kind_of_order_is_decided_in_this_method": false}, "notes_on_the_results": {"notes": ["Under pressure the structure rearranges, with atoms moving by up to 0.06 Å, so the numbers that follow may be far off, and don't count as results. With 1% less and more volume (steps of 0.01 in ln V), and the shape and atoms relaxed, in the same magnetic order, the pressure changes by +0.57 and −0.56 GPa, which is a bulk modulus of 56.4 GPa. Each 1% of volume changes a by 0.31%, b by 0.36% and c by 0.32%, and the angles too. The r²SCAN+U gap changes by −7 meV when squeezed and by +9 meV when stretched, so dE/d ln V is 0.81 eV and dE/dP is −14.4 meV per GPa. The least direct gap changes by −9 meV when squeezed and by +9 meV when stretched, so its dE/d ln V is 0.91 eV and its dE/dP is −16.1 meV per GPa. The integral of the spin density's size, which is 0.12 μB per atom, changes by +0.06% when squeezed and by −0.04% when stretched, so d ln m/d ln V is −0.05. The net moment doesn't change.", "The remaining notes are on the crystal's structure and ground state.", "The magnetic order is undecided, since the lowest states are too close to rank with confidence.", "In our tests on oxides of tetravalent or pentavalent Cr, so narrow a gap in r²SCAN with a U was typically a quarter of HSE06's. So it may be several times too narrow, though the only one that we could set against measurement was too wide."]}, "run_times": {"this_property": ["r²SCAN+U relaxation in a fixed cell, 7 runs (42 atoms, 60 k-points, spin-polarised): from 97 s (1 step) to 18 min (9 steps) on 16 vCPUs, summing to 54 min.", "r²SCAN+U single point with band energies, 3 runs (42 atoms, 60 k-points, bands at 88 k-points, spin-polarised): 3.1 to 4.6 min each on 16 vCPUs (AMD EPYC), summing to 11 min.", "Together these used 17 vCPU-hours."]}}